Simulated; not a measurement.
{"material": "amorphous Hf₆₄Zr₃₆ oxide", "family": "amorphous high-κ oxides", "design": {"base": "Zr", "second": "Hf", "second_percent": 64, "third": null, "third_percent": 0, "fourth": null, "fourth_percent": 0, "nitrogen": 0}, "nominal_atomic_percent": {"Hf": 21.33, "O": 66.67, "Zr": 12.0}, "method": "One cell of this glass, which learned potentials quenched from the melt and DFT then relaxed. One cell's values scatter about the glass's. Springs kept the hot anions from pairing. So fast a quench leaves more disorder than a real glass has, and the composition may really crystallise or unmix. VASP then calculated the cells in r²SCAN+rVV10 at one k-point, without spin. A learned potential proposes how the ions follow a strain or a field, and directions in which it slides are pinned. That can leave one cell's modulus a fifth too high. The moduli are Voigt's averages, an upper bound. Neighbours are counted within 1.32 times the cation's usual distance to its three nearest anions, and their means are over the cations. The mean bond length averages each kind of bond's median. The formation energy is from the elements' crystals and molecules, with no correction. The electrons' responses are plain r²SCAN's. The spectrum is of independent electrons on a finer mesh, with the empty bands raised by HSE06's shift. Tauc's line is fitted where α is 30,000 to 200,000 per cm, and no gap is given where it ends well below the cells' lowest transitions. The index is at 633 nm, from ε∞ in a finite field, with that spectrum's dispersion.", "check_against_measurements": {"summary": "Against measurements on dense films and bulk glasses of oxides and oxynitrides, this method's mean error, and its root-mean-square error in a change, were: density 1% low and 5% (45 cases); Young's modulus 18% low and 21% (29 cases); index 1% high and 3% (34 cases); dielectric constant κ 3% low and 37% (76 cases); Tauc gap 13% low and 23% (31 cases, and 1 with no value). Over amorphous materials of all sorts, they were 1% high and 2% for 50 bond lengths, and 1% high and 13% for 53 coordination numbers. No formation energy or thermal conductivity was compared.", "properties": {"density": {"bar": "met", "least_change_taken_as_resolved": "12%"}, "Young's modulus": {"bar": "missed, with an error in a change of 21% (23% among films), against a bar of 11% and 64% for predicting no change", "least_change_taken_as_resolved": "26%"}, "refractive index": {"bar": "missed, with an error in a change of 4.1% among films, against a bar of 3.5% and 19% for predicting no change", "least_change_taken_as_resolved": "7%"}, "dielectric constant κ": {"bar": "missed, with an error in a change of 37% (45% among films), against a bar of 15% and 90% for predicting no change", "least_change_taken_as_resolved": "57%"}, "Tauc gap": {"bar": "missed, with an error in a change of 23%, against a bar of 9% and 39% for predicting no change", "least_change_taken_as_resolved": "26%"}, "mean bond length": {"bar": "missed, with an error in a change of 2.7% among films, against a bar of 2% and 22% for predicting no change", "least_change_taken_as_resolved": "4%"}, "mean coordination number": {"bar": "missed, with an error in a change of 13% (15% among films), against a bar of 10% and 69% for predicting no change", "least_change_taken_as_resolved": "17%"}}}, "known_limit": "In the comparison with measurements, five of nine films with much La or Zr had a calculated κ of 1.6 to 1.8 times the measured one, though two of LaLuO₃ had a third too little. So a rise in κ that comes from adding either may not be real.", "atoms_in_the_cell": {"Hf": 21, "O": 66, "Zr": 12}, "density_g_per_cm3": 8.009, "youngs_modulus_gpa": 137.807, "mean_coordination": 6.424, "mean_bond_length_angstrom": 2.12, "formation_energy_ev_per_atom": -3.703, "static_dielectric_constant": 19.996, "refractive_index": 2.13, "tauc_gap_ev": 5.211, "bulk_modulus_gpa": 134.928, "shear_modulus_gpa": 51.816, "electronic_dielectric_constant": 4.394, "hse06_gap_between_levels_at_gamma_ev": 5.13, "failures": [], "structure_from_the_learned_potential": {"cubic_cell_side_angstrom": 10.719, "positions_angstrom": {"Hf": [[7.939, 7.568, 3.77], [2.698, 1.529, 9.288], [4.132, 2.172, 4.413], [9.018, 2.071, 6.987], [0.095, 10.281, 9.328], [3.399, 6.804, 6.506], [2.033, 7.441, 1.049], [2.819, 0.008, 2.154], [8.194, 0.728, 4.155], [6.072, 2.623, 9.447], [5.354, 9.266, 4.473], [9.045, 4.963, 9.193], [6.172, 0.776, 1.9], [8.697, 9.328, 7.068], [7.971, 8.363, 0.02], [9.491, 5.776, 1.618], [6.096, 7.472, 7.999], [0.692, 2.952, 0.975], [3.445, 4.858, 9.212], [9.075, 4.515, 4.483], [4.436, 3.599, 1.358]], "O": [[4.803, 9.282, 8.218], [3.378, 5.509, 5.015], [2.253, 8.224, 7.492], [5.128, 4.08, 8.213], [1.488, 9.138, 2.388], [9.221, 8.332, 5.384], [1.186, 9.833, 5.584], [5.723, 7.406, 3.551], [7.598, 7.067, 1.724], [2.181, 5.554, 7.547], [5.495, 3.614, 5.26], [7.28, 9.547, 3.848], [6.163, 2.439, 0.842], [7.544, 3.845, 9.69], [5.458, 6.302, 6.26], [0.854, 3.426, 2.996], [9.183, 2.383, 4.722], [10.464, 5.741, 7.937], [4.627, 5.289, 0.104], [3.8, 8.544, 5.503], [1.07, 8.622, 10.288], [2.408, 3.708, 0.744], [10.154, 4.348, 0.214], [7.464, 6.001, 8.062], [3.414, 0.17, 0.112], [5.784, 4.967, 2.259], [6.528, 9.759, 0.791], [4.285, 6.617, 8.404], [7.355, 5.662, 4.695], [6.843, 2.189, 7.528], [0.768, 1.382, 10.245], [9.38, 0.334, 8.122], [2.122, 3.308, 8.57], [3.713, 3.887, 3.275], [7.907, 0.348, 6.158], [9.586, 6.353, 3.659], [9.164, 6.699, 10.42], [9.561, 8.605, 2.62], [3.339, 6.38, 2.349], [0.271, 2.026, 6.428], [4.753, 0.267, 5.562], [2.485, 2.804, 5.385], [0.761, 6.139, 1.982], [9.381, 9.848, 0.071], [10.313, 8.657, 8.102], [4.145, 2.809, 10.082], [8.334, 0.743, 2.096], [3.951, 1.032, 7.751], [9.957, 3.268, 8.373], [6.579, 8.914, 6.444], [4.187, 1.686, 2.265], [3.88, 8.277, 0.722], [6.062, 7.606, 10.214], [2.571, 0.751, 4.029], [1.75, 10.703, 8.286], [0.328, 4.547, 5.195], [8.821, 4.186, 2.536], [0.939, 1.071, 2.019], [6.338, 1.465, 3.768], [1.447, 7.015, 4.697], [10.181, 0.088, 3.975], [7.664, 8.772, 8.729], [4.656, 10.017, 2.767], [5.999, 0.558, 9.407], [2.044, 6.212, 10.127], [8.449, 4.008, 6.458]], "Zr": [[0.786, 4.007, 7.15], [10.093, 10.405, 1.921], [2.805, 10.056, 6.644], [5.222, 5.351, 4.163], [1.879, 5.249, 3.638], [0.315, 8.535, 4.327], [5.291, 6.769, 1.336], [4.917, 9.577, 10.207], [5.873, 0.255, 7.346], [0.993, 7.207, 8.643], [0.853, 1.909, 4.455], [6.525, 4.497, 6.838]]}}, "structure_relaxed_by_dft": {"cubic_cell_side_angstrom": 10.694, "positions_angstrom": {"Hf": [[7.916, 7.543, 3.766], [2.687, 1.539, 9.276], [4.133, 2.162, 4.412], [8.996, 2.062, 6.98], [0.09, 10.271, 9.311], [3.35, 6.803, 6.468], [2.039, 7.423, 1.063], [2.826, 0.007, 2.153], [8.186, 0.726, 4.137], [6.047, 2.618, 9.419], [5.353, 9.246, 4.467], [9.024, 4.963, 9.161], [6.167, 0.77, 1.885], [8.684, 9.303, 7.045], [7.943, 8.355, 10.687], [9.475, 5.791, 1.611], [6.064, 7.455, 7.952], [0.652, 2.945, 0.989], [3.434, 4.864, 9.177], [9.06, 4.5, 4.469], [4.416, 3.593, 1.353]], "O": [[4.774, 9.267, 8.168], [3.361, 5.445, 5.035], [2.227, 8.217, 7.485], [5.117, 4.08, 8.185], [1.494, 9.106, 2.411], [9.196, 8.299, 5.363], [1.153, 9.816, 5.59], [5.713, 7.393, 3.546], [7.582, 7.051, 1.709], [2.155, 5.562, 7.542], [5.485, 3.597, 5.233], [7.277, 9.521, 3.828], [6.136, 2.435, 0.828], [7.52, 3.841, 9.652], [5.423, 6.295, 6.235], [0.854, 3.379, 3.006], [9.174, 2.375, 4.717], [10.428, 5.734, 7.9], [4.601, 5.287, 0.104], [3.779, 8.542, 5.48], [1.067, 8.623, 10.3], [2.375, 3.677, 0.755], [10.137, 4.373, 0.199], [7.441, 5.997, 8.032], [3.424, 0.189, 0.118], [5.771, 4.944, 2.249], [6.51, 9.732, 0.778], [4.253, 6.619, 8.377], [7.328, 5.636, 4.67], [6.834, 2.19, 7.502], [0.757, 1.383, 10.223], [9.353, 0.333, 8.103], [2.115, 3.31, 8.545], [3.686, 3.873, 3.269], [7.893, 0.345, 6.136], [9.572, 6.333, 3.665], [9.163, 6.711, 10.376], [9.553, 8.549, 2.601], [3.353, 6.357, 2.368], [0.272, 2.008, 6.429], [4.758, 0.277, 5.551], [2.477, 2.796, 5.382], [0.769, 6.128, 2.005], [9.345, 9.833, 0.067], [10.282, 8.642, 8.098], [4.126, 2.824, 10.058], [8.322, 0.719, 2.082], [3.949, 1.054, 7.743], [9.932, 3.258, 8.362], [6.569, 8.887, 6.396], [4.179, 1.684, 2.275], [3.871, 8.273, 0.742], [6.034, 7.596, 10.167], [2.584, 0.72, 4.045], [1.754, 10.683, 8.277], [0.333, 4.541, 5.177], [8.84, 4.169, 2.513], [0.967, 1.046, 2.0], [6.331, 1.456, 3.757], [1.483, 6.993, 4.746], [10.158, 0.064, 3.952], [7.626, 8.768, 8.69], [4.667, 10.002, 2.758], [5.988, 0.551, 9.381], [2.042, 6.204, 10.123], [8.45, 4.011, 6.447]], "Zr": [[0.784, 4.0, 7.133], [10.099, 10.348, 1.909], [2.802, 10.049, 6.633], [5.185, 5.35, 4.147], [1.877, 5.199, 3.646], [0.325, 8.492, 4.324], [5.289, 6.751, 1.329], [4.894, 9.553, 10.165], [5.874, 0.257, 7.321], [0.974, 7.191, 8.642], [0.856, 1.867, 4.467], [6.514, 4.485, 6.807]]}}, "run_times": ["melt and quench on the learned potential PET-MAD-S 1.6, 6 runs (99 to 102 atoms): 6,183 to 7,429 s each on 4 vCPUs (AMD EPYC).", "r²SCAN+rVV10 relaxation in VASP, 6 runs (99 to 102 atoms): 287 to 1,202 s each on 16 vCPUs (AMD EPYC, Intel Xeon).", "r²SCAN response to a field in VASP, 4 runs (99 to 102 atoms): 1,475 to 4,545 s each on 16 vCPUs (AMD EPYC).", "r²SCAN+rVV10 force constants in VASP, 4 runs (99 to 102 atoms): 515 to 821 s each on 16 vCPUs (AMD EPYC, Intel Xeon).", "r²SCAN+rVV10 elastic constants in VASP, 6 runs (99 to 102 atoms): 889 to 1,185 s each on 16 vCPUs (AMD EPYC, Intel Xeon).", "HSE06 levels in VASP, 4 runs (99 to 102 atoms): 216 to 321 s each on 16 vCPUs (AMD EPYC).", "r²SCAN optical spectrum in VASP, 4 runs (99 to 102 atoms): 567 to 594 s each on 16 vCPUs (AMD EPYC, Intel Xeon)."]}